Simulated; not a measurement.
{"series": "Pd in the voids of amorphous equal alloys of Ru", "what_changes": "the other metal", "about": "These values are gathered from the members' own records, and the series may have further members that aren't given here. A pair of members is compared in the methods that have both. The methods disagree on it if two put it in opposite orders, each by more than any stated margin, and it's otherwise too close to tell if one is within that margin. Signs are counted likewise. A percentage is null where the mean size is within the margin. Agreement between methods doesn't show that they're right.", "quantities": [{"quantity": "the mean solution energy of an extra atom that was put into a void, against its element, in eV", "methods_and_checks": ["Plane-wave PAW DFT, on paths that a learned potential proposed, in cells of 100 to 120 atoms that learned potentials quenched. The other methods are single points on them, and PBEsol's and RPBE's are scaled to their own volumes. This missed its check. In 16 scored cases in glasses of metals alone, the main method's mean barrier was on average 48% from the measured activation energy of diffusion (Hahn et al., 1987; Dörner and Mehrer, 1991; Sharma et al., 1994; Faupel et al., 2003; Rigoni et al., 2024), and too low in all, where our mark was 20%. So these single hops' barriers and rates shouldn't be taken for those of long-range diffusion. Changes between guests in one glass were off by a mean of 0.18 eV, or 65% of their measured size, and 8 of the 8 over 0.3 eV had the right sign. Ag's mean barrier in CuZr was 32% over a doubtful measurement that we had set aside beforehand. No solution energy was checked. Sites differ, so in nitrides and carbides a case's mean solution energy has a standard error of about 0.24 eV (34% of its typical size), and its mean barrier one of 0.23 eV (18%). In other hosts those are 0.16 eV (26%) and 0.18 eV (16%)."], "members": [{"member": "amorphous Ru₅₀Ti₅₀", "note": "5 of 6 places gave a value. In 2 of 6 places it took a host atom's site.", "PBEsol": -0.36, "RPBE": -0.22}, {"member": "amorphous Ru₅₀Zr₅₀", "note": "In 2 of 6 places it took a host atom's site.", "r²SCAN": -0.62, "PBEsol": -0.73, "RPBE": -0.65}, {"member": "amorphous Ru₅₀Ta₅₀", "note": "In 3 of 6 places it took a host atom's site. Its record has doubts on 1 of 6 places.", "r²SCAN": 0.03, "PBEsol": -0.08, "RPBE": -0.01}]}, {"quantity": "the mean barrier of the lowest single hop that was found from where it came to rest, in eV", "methods_and_checks": ["Plane-wave PAW DFT, on paths that a learned potential proposed, in cells of 100 to 120 atoms that learned potentials quenched. The other methods are single points on them, and PBEsol's and RPBE's are scaled to their own volumes. This missed its check. In 16 scored cases in glasses of metals alone, the main method's mean barrier was on average 48% from the measured activation energy of diffusion (Hahn et al., 1987; Dörner and Mehrer, 1991; Sharma et al., 1994; Faupel et al., 2003; Rigoni et al., 2024), and too low in all, where our mark was 20%. So these single hops' barriers and rates shouldn't be taken for those of long-range diffusion. Changes between guests in one glass were off by a mean of 0.18 eV, or 65% of their measured size, and 8 of the 8 over 0.3 eV had the right sign. Ag's mean barrier in CuZr was 32% over a doubtful measurement that we had set aside beforehand. No solution energy was checked. Sites differ, so in nitrides and carbides a case's mean solution energy has a standard error of about 0.24 eV (34% of its typical size), and its mean barrier one of 0.23 eV (18%). In other hosts those are 0.16 eV (26%) and 0.18 eV (16%)."], "members": [{"member": "amorphous Ru₅₀Ti₅₀", "note": "5 of 6 places gave a value. In 2 of 6 places it took a host atom's site.", "r²SCAN": 1.2, "PBEsol": 1.29, "RPBE": 1.12}, {"member": "amorphous Ru₅₀Zr₅₀", "note": "5 of 6 places gave a value. In 2 of 6 places it took a host atom's site.", "r²SCAN": 1.01, "PBEsol": 1.01, "RPBE": 0.93}, {"member": "amorphous Ru₅₀Ta₅₀", "note": "In 3 of 6 places it took a host atom's site. Its record has doubts on 1 of 6 places.", "r²SCAN": 1.24, "PBEsol": 1.26, "RPBE": 1.16}], "agreement": {"margin": 0.05, "all methods": {"on_each_member's_sign": {"agree": 3, "disagree": 0}, "on_each_pair's_order": {"agree": 2, "disagree": 0, "too_close_to_tell": 1}}, "PBEsol against r²SCAN": {"on_each_member's_sign": {"agree": 3, "disagree": 0}, "on_each_pair's_order": {"agree": 2, "disagree": 0, "too_close_to_tell": 1}, "mean_difference": 0.0367, "mean_absolute_difference_as_percent_of_the_mean_size": 3.2, "mean_absolute_difference_in_changes_between_members_as_percent_of_their_mean_size": 39.1}, "RPBE against r²SCAN": {"on_each_member's_sign": {"agree": 3, "disagree": 0}, "on_each_pair's_order": {"agree": 2, "disagree": 0, "too_close_to_tell": 1}, "mean_difference": -0.08, "mean_absolute_difference_as_percent_of_the_mean_size": 7.0, "mean_absolute_difference_in_changes_between_members_as_percent_of_their_mean_size": 0.0}}}, {"quantity": "the mean energy at that hop's top, against the guest's element, in eV", "methods_and_checks": ["Plane-wave PAW DFT, on paths that a learned potential proposed, in cells of 100 to 120 atoms that learned potentials quenched. The other methods are single points on them, and PBEsol's and RPBE's are scaled to their own volumes. This missed its check. In 16 scored cases in glasses of metals alone, the main method's mean barrier was on average 48% from the measured activation energy of diffusion (Hahn et al., 1987; Dörner and Mehrer, 1991; Sharma et al., 1994; Faupel et al., 2003; Rigoni et al., 2024), and too low in all, where our mark was 20%. So these single hops' barriers and rates shouldn't be taken for those of long-range diffusion. Changes between guests in one glass were off by a mean of 0.18 eV, or 65% of their measured size, and 8 of the 8 over 0.3 eV had the right sign. Ag's mean barrier in CuZr was 32% over a doubtful measurement that we had set aside beforehand. No solution energy was checked. Sites differ, so in nitrides and carbides a case's mean solution energy has a standard error of about 0.24 eV (34% of its typical size), and its mean barrier one of 0.23 eV (18%). In other hosts those are 0.16 eV (26%) and 0.18 eV (16%)."], "members": [{"member": "amorphous Ru₅₀Ti₅₀", "note": "5 of 6 places gave a value. In 2 of 6 places it took a host atom's site.", "r²SCAN": 1.01, "PBEsol": 0.93, "RPBE": 0.9}, {"member": "amorphous Ru₅₀Zr₅₀", "note": "5 of 6 places gave a value. In 2 of 6 places it took a host atom's site.", "r²SCAN": 0.35, "PBEsol": 0.27, "RPBE": 0.25}, {"member": "amorphous Ru₅₀Ta₅₀", "note": "In 3 of 6 places it took a host atom's site. Its record has doubts on 1 of 6 places.", "r²SCAN": 1.28, "PBEsol": 1.18, "RPBE": 1.16}], "agreement": {"margin": 0.05, "all methods": {"on_each_member's_sign": {"agree": 3, "disagree": 0}, "on_each_pair's_order": {"agree": 3, "disagree": 0}}, "PBEsol against r²SCAN": {"on_each_member's_sign": {"agree": 3, "disagree": 0}, "on_each_pair's_order": {"agree": 3, "disagree": 0}, "mean_difference": -0.0867, "mean_absolute_difference_as_percent_of_the_mean_size": 9.8, "mean_absolute_difference_in_changes_between_members_as_percent_of_their_mean_size": 2.2}, "RPBE against r²SCAN": {"on_each_member's_sign": {"agree": 3, "disagree": 0}, "on_each_pair's_order": {"agree": 3, "disagree": 0}, "mean_difference": -0.11, "mean_absolute_difference_as_percent_of_the_mean_size": 12.5, "mean_absolute_difference_in_changes_between_members_as_percent_of_their_mean_size": 2.2}}}]}